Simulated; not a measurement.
{"formula": "CaAl2", "space_group": "Fd-3m", "property": "phonon-limited electrical resistivity", "method": {"name": "Harmonic phonons and their coupling to the electrons by linear response in r²SCAN, without spin–orbit coupling, and then the Boltzmann equation, whose result our own script scales to the converged plasma energy", "program": "dft", "known_error": "In our tests it gave 0.35 to 1.6 times the measured resistivities of 37 compounds, and typically 0.85 times."}, "notes": ["The mesh of phonons stands for a supercell 14 Å wide. The electrons' smearing of 0.4 eV, with which the phonons were calculated, can hide a weak charge-density wave. For the sums over the Fermi surface, the phonons and their coupling were interpolated onto a much denser mesh.", "The wire is a square one along an edge of the cubic cell, whose walls scatter every electron diffusely. Wires in other directions may differ: in our two tests on cubic metals, they gave up to 7% more in NiAl, and about twice as much in ReO₃.", "In our tests on 20 superconductors, λ in r²SCAN was typically 1.5 times the value inferred from experiment."], "caution": "Some of these results are doubtful; see the notes after them.", "structure": {"origin_choice": 2, "cell": {"a": 7.983}, "sites": [["Ca", "8a", 0.125, 0.125, 0.125], ["Al", "16d", 0.5, 0.5, 0.5]], "relaxed_in": "r²SCAN", "starting_structure": "a measured one from the Crystallography Open Database"}, "values": {"resistivity_300K_microohm_cm": 10, "resistivity_rise_300K_percent_per_K": 0.39, "resistivity_77K_microohm_cm": 0.99, "resistivity_of_8nm_wire_along_best_of_three_axes_300K_microohm_cm": 28, "current_weighted_mean_free_path_300K_nm": 12, "drude_lifetime_300K_fs": 13, "electronic_thermal_conductivity_by_wiedemann_franz_300K_W_per_m_K": 73, "plasma_energy_eV": 6.0, "root_mean_square_fermi_speed_1e6_m_per_s": 0.85, "states_of_both_spins_at_fermi_level_per_eV_per_atom": 0.41, "electron_phonon_coupling_lambda": 0.34, "transport_electron_phonon_coupling": 0.33, "phonon_energy_below_which_half_of_the_transport_coupling_lies_meV": 26, "phonon_energy_below_which_half_of_the_resistivity_at_77K_lies_meV": 23}, "ground_state": {"method": "r²SCAN", "program": "dft", "energy_above_hull_meV_per_atom": 0, "magnetic_order": "none"}, "notes_on_the_results": {"notes": ["In μΩ cm, the resistivity is 1207 times the transport coupling, λ_tr, over the square of the plasma energy in eV, times 0.92 for how fully 300 K excites the phonons, and times 1.00 for the rest: the current favours the states that scatter least, and the bands change within kT of the Fermi level. The rise with temperature and the value at 77 K are by Ziman's formula, which at 77 K lay 10 to 80% above the full Boltzmann equation in our tests.", "The mean free path isn't scaled to the converged plasma energy, and its convergence with the mesh for the Fermi surface wasn't checked. With an eighth of the points on the mesh for the Fermi surface, the resistivity comes out within 1%, and the wire's differs by under 1%. The full mesh's density of states is within 3% of the converged one. The phonons' own mesh wasn't refined. At q = (0.5, 0.5, 0.5) in the reciprocal axes of the cell that is given, where a distortion would double the primitive cell, the phonons are merely interpolated, so an instability there could be missed.", "The remaining notes are on the crystal's structure and ground state.", "Learned potentials relaxed some other structures of this formula and put them higher, and DFT didn't calculate them, so one may still be lower."]}, "run_times": {"this_property": ["r²SCAN single point, 2 runs (6 atoms): 5 s (4×4×4 k-mesh) and 7 s (9×9×9 k-mesh) on 4 vCPUs (AMD EPYC).", "r²SCAN relaxation (6 atoms, 7×7×7 k-mesh, 2 steps): 7 s on 4 vCPUs (AMD EPYC).", "r²SCAN DFPT electron–phonon coupling with its ground state, Boltzmann resistivity and Eliashberg equations (6 atoms, 432 k-points, 16-point q-mesh, 16,000-point fine k- and q-mesh): 15 min on 16 vCPUs (AMD EPYC).", "Together these used 3.9 vCPU-hours."]}}